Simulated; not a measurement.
{"formula": "Bi6VO8(PO4)2", "space_group": "C2", "property": "band gap and magnetic moments under pressure", "method": {"name": "r²SCAN+U (U = 1 eV on V), from cells of slightly less and more volume with the shape and atoms relaxed, at 0 K", "program": "dft", "known_error": "In our tests of r²SCAN on nine mostly stiff crystals without moments, the gap's dE/d ln V was on average 1.0 eV from the measured one and its dE/dP 7 meV per GPa, though a soft crystal's error per GPa can be many times that, and those tests say nothing of a magnet's slopes."}, "notes": ["The slopes leave out spin–orbit coupling, which can change them.", "The remaining notes are on the crystal's structure and ground state.", "r²SCAN+U can choose the wrong magnetic order, or give one to a crystal that really has none.", "A U can give moments to a compound with one d electron that really has none, as it does the metal SrVO₃, and VO₂, whose ions really pair."], "structure": {"cell": {"a": 15.121, "b": 5.393, "c": 11.253, "beta": 132.34}, "sites": [["Bi", "4c", 0.0102, 0, 0.3451], ["Bi", "4c", 0.1661, 0.4983, 0.6736], ["Bi", "4c", 0.1751, 0.5358, 0.0138], ["V", "2a", 0, 0.9753, 0], ["P", "4c", 0.1289, 0.4609, 0.2722], ["O", "2b", 0, 0.2413, 0.5], ["O", "2b", 0, 0.7492, 0.5], ["O", "4c", 0.0508, 0.6893, 0.1688], ["O", "4c", 0.0601, 0.2235, 0.167], ["O", "4c", 0.136, 0.4404, 0.4134], ["O", "4c", 0.1398, 0.9291, 0.0545], ["O", "4c", 0.1501, 0.2359, 0.8211], ["O", "4c", 0.1524, 0.7392, 0.8252], ["O", "4c", 0.2497, 0.4742, 0.3164]], "relaxed_in": "r²SCAN+U (U = 1 eV on V)", "starting_structure": "a guess, made by putting other elements into another crystal's structure, and relaxing or resizing it with learned potentials"}, "values": {"gap_slope_with_pressure_meV_per_GPa": 32.4, "gap_slope_with_log_volume_eV": -1.95, "least_direct_gap_slope_with_log_volume_eV": -1.96, "log_moment_slope_with_log_volume": -0.1, "hydrostatic_bulk_modulus_GPa": 60.2}, "ground_state": {"method": "r²SCAN+U", "program": "dft", "energy_above_hull_meV_per_atom": 0, "band_gap_eV": 2.09, "band_gap_with_spin_orbit_eV": 2.0, "magnetic_order": "antiferromagnetic"}, "notes_on_the_results": {"notes": ["With 2% less and more volume (steps of 0.02 in ln V), and the shape and atoms relaxed, in the same magnetic order, the pressure changes by +1.35 and −1.06 GPa, which is a bulk modulus of 60.2 GPa. Each 1% of volume changes a by 0.45%, b by 0.28% and c by 0.21%, and the angles too.", "The r²SCAN+U gap changes by +41 meV when squeezed and by −37 meV when stretched, so dE/d ln V is −1.95 eV and dE/dP is 32.4 meV per GPa.", "The least direct gap changes by +42 meV when squeezed and by −37 meV when stretched, so its dE/d ln V is −1.96 eV and its dE/dP is 32.6 meV per GPa.", "The integral of the spin density's size, which is 0.05 μB per atom, changes by +0.21% when squeezed and by −0.18% when stretched, so d ln m/d ln V is −0.10."]}, "run_times": {"this_property": ["r²SCAN+U relaxation in a fixed cell, 11 runs (50 atoms, 72 k-points, spin-polarised): from 4.0 min (5 steps) to 7.7 min (9 steps) on 16 vCPUs (AMD EPYC), summing to 66 min.", "r²SCAN+U single point with band energies, 3 runs (50 atoms, 72 k-points, spin-polarised): from 3.0 min (bands at 66 k-points) to 3.8 min (bands at 65 k-points) on 16 vCPUs (AMD EPYC), summing to 9.9 min.", "Together these used 20 vCPU-hours."]}}